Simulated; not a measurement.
{"formula": "LiLa2Ir4Ge3", "space_group": "P-4m2", "property": "plasma frequency and Fermi velocity", "method": {"name": "r²SCAN", "program": "The DFT code and BoltzTraP2 26.3.1", "known_error": "In our tests on 28 metals, its plasma frequencies missed the measured ones by 13% in the median and were mostly too high, most of all in the magnets Fe and FeSn, at 1.7 and 2.6 times the measured."}, "notes": ["BoltzTraP2 interpolated the bands from 276 irreducible k-points. The sums over the Fermi surface are at 300 K, without spin–orbit coupling. The plasma frequency is Drude's, unscreened. All electrons are taken to have one mean free path λ, which isn't calculated. Correlations that make electrons heavier are left out."], "values": {"plasma_frequency_eV": 3.26, "rms_fermi_velocity_1e5_m_per_s": 4.13, "resistivity_times_mean_free_path_1e-16_ohm_m2": 20.3, "lowest_plasma_frequency_eV": 2.87, "highest_plasma_frequency_eV": 3.44, "resistivity_times_mean_free_path_along_best_axis_1e-16_ohm_m2": 18.3, "resistivity_times_mean_free_path_along_worst_axis_1e-16_ohm_m2": 25.7}, "structure": {"cell": {"a": 4.175, "c": 10.564}, "sites": [["Li", "1a", 0, 0, 0], ["La", "2g", 0, 0.5, 0.2436], ["Ir", "1c", 0.5, 0.5, 0.5], ["Ir", "1d", 0, 0, 0.5], ["Ir", "2g", 0, 0.5, 0.8614], ["Ge", "1b", 0.5, 0.5, 0], ["Ge", "2g", 0, 0.5, 0.626]], "relaxed_in": "r²SCAN", "starting_structure": "a calculated one from the Alexandria database"}, "ground_state": {"method": "r²SCAN", "program": "dft", "energy_above_hull_meV_per_atom": 0, "magnetic_order": "none"}, "notes_on_the_results": {"notes": ["The plasma frequency is 3.44 eV in the ab plane and 2.87 along c, with a root mean square of 3.26. On their own k-mesh, these sums have 0.44 states per eV and atom at the Fermi level.", "The resistivity times λ is 18.3 × 10⁻¹⁶ Ω m² in the ab plane and 25.7 along c, with a harmonic mean of 20.3."]}, "run_times": {"this_property": ["r²SCAN single point with band energies (10 atoms, 256 k-points, bands at 50 k-points): 11 s on 4 vCPUs (AMD EPYC).", "r²SCAN single point with band energies, 4 runs (10 atoms, 256 k-points): from 17 s (bands at 126 k-points) to 51 s (bands at 320 k-points) on 16 vCPUs (Intel Xeon), summing to 2.0 min.", "BoltzTraP2, band interpolation and Boltzmann transport, 3 runs (10 atoms, 6 bands): from 3 s (50 irreducible k-points) to 4 s (276 irreducible k-points) on 4 vCPUs (AMD EPYC), summing to 10 s.", "Together these used 33 vCPU-minutes."]}}